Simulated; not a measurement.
{"formula": "Zr2Zn", "space_group": "I4/mmm", "property": "Bader charges", "method": {"name": "r²SCAN, with Bader's analysis of the density", "program": "our DFT code", "known_error": "In our tests on over 100 crystals, our DFT code's and VASP's mean charges of an element differed by 0.01 e in the median, and by about 0.3 e at most, in perchlorates, where our DFT code's match a calculation with all the electrons."}, "notes": ["A Bader charge is not an oxidation state: in a salt it's usually smaller, and in an alloy it also counts how the atoms share the space.", "Our own script averages the atoms' charges, and gives any maximum of the density on a bond between two like atoms of a non-metal or metalloid to those atoms.", "Electrons between the atoms, as in an electride, count as an atom's unless the density has a maximum there."], "caution": "Some of these results are doubtful; see the notes after them.", "values": {"mean_charges_e": {"Zr": null, "Zn": -1.21}, "mean_basin_volumes_Å3": {"Zr": 19.1, "Zn": 21.6}, "electrons_outside_the_atoms_per_formula_unit": null}, "structure": {"cell": {"a": 3.289, "c": 11.32}, "sites": [["Zr", "4e", 0, 0, 0.3439], ["Zn", "2a", 0, 0, 0]], "relaxed_in": "r²SCAN", "starting_structure": "a calculated one from the Materials Project"}, "ground_state": {"method": "r²SCAN", "program": "our DFT code", "energy_above_hull_meV_per_atom": 18, "magnetic_order": "none"}, "notes_on_the_results": {"notes": ["The density has maxima away from the nuclei, whose 0.27 electrons per formula unit belong to no atom.", "Some are so faint that a small change of the density could remove them. Zr has +0.74 e with them and about +0.60 without, so its charge is not settled.", "The basins leave out 2% of the cell, where the density is under 0.001 electrons per bohr³ or belongs to no atom."]}, "run_times": {"this_property": ["Our DFT code, r²SCAN single point with Bader charges (3 atoms, 3,200 k-points): 13 s on 4 vCPUs (AMD EPYC)."]}}